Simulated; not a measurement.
{"formula": "TaNiRh2", "space_group": "P4/mmm", "property": "relaxed structure and formation energy", "method": {"name": "r²SCAN", "program": "dft", "known_error": "On magnetic metals in our tests, it missed measured formation enthalpies by 0.08 eV per atom and volumes by 2% on average. Its competing phases and elements may have used any of our builds. Put on one zero, their energies agreed within 0.13 meV per atom in nine of ten, but about one magnetic run in fifty ended in another state."}, "notes": ["A learned potential took the relaxation's first steps, and DFT finished it. No distortion of lower symmetry was looked for, except any that an order of spins or orbitals brings, so the crystal may be unstable against one.", "The values with spin–orbit coupling rest on a further run, with no atom moved and the spins started along c. All the others leave it out.", "The hull is built from a list of measured and predicted phases of these elements, in the same method. Most of those were relaxed by a learned potential and then loosely by DFT, which in a few left the potential's cell as it was.", "In our tests the cohesive energies of 22 transition metals missed by 0.4 eV per atom on average, and a compound carries its elements' errors in proportion.", "The states at the Fermi level are averaged over about 0.1 eV.", "The formation energy is relative to bcc Ta, ferromagnetic fcc Ni and fcc Rh.", "Our list of phases has no other structure of this formula, so none was compared.", "r²SCAN can give a metal moments that are too large, or that the real one lacks, and can choose the wrong order."], "structure": {"cell": {"a": 3.861, "c": 3.682}, "sites": [["Ta", "1a", 0, 0, 0], ["Ni", "1c", 0.5, 0.5, 0], ["Rh", "2e", 0, 0.5, 0.5]], "relaxed_in": "r²SCAN", "before_relaxation": {"source": "a calculated one from the Alexandria database", "space_group": "P4/mmm", "cell": {"a": 3.893, "c": 3.73}, "sites": [["Ta", "1a", 0, 0, 0], ["Ni", "1c", 0.5, 0.5, 0], ["Rh", "2e", 0, 0.5, 0.5]]}}, "values": {"formation_energy_eV_per_atom": -0.555, "energy_above_hull_meV_per_atom": 0, "cohesive_energy_eV_per_atom": 6.43, "band_gap_eV": 0.0, "states_at_fermi_level_per_eV_per_atom": 0.38, "unenhanced_sommerfeld_coefficient_mJ_per_K2_per_mol_of_atoms": 0.89, "density_g_per_cm3": 13.48, "volume_Å3_per_atom": 13.72, "magnetic_order": "ferromagnetic", "kind_of_order_is_decided_in_this_method": true, "net_moment_μB_per_formula_unit": 0.68, "formation_energy_with_spin_orbit_eV_per_atom": -0.557, "band_gap_with_spin_orbit_eV": 0.0, "states_at_fermi_level_with_spin_orbit_per_eV_per_atom": 0.38, "dimensions_of_bonding": 3, "is_polar": false, "nearest_neighbours_Å": {"Ni–Rh": 2.67, "Ta–Rh": 2.67}, "neighbours": {"Ta": "8 Rh at 2.67 Å and 4 Ni at 2.73 Å [cuboctahedron]", "Ni": "8 Rh at 2.67 Å and 4 Ta at 2.73 Å [cuboctahedron]", "Rh": "4 Ta at 2.67 Å, 4 Ni at 2.67 Å and 4 Rh at 2.73 Å [cuboctahedron]"}, "shortest_distances_of_other_pairs_Å": {"Ta–Ta": 3.68, "Ni–Ni": 3.68}, "lowest_mixture_of_other_formulas": [{"formula": "Ta2Ni3Rh3", "space_group": "Pmmm", "share_of_atoms": 0.667, "formation_energy_eV_per_atom": -0.497, "structure_is_from": "Alexandria"}, {"formula": "TaRh3", "space_group": "Pm-3m", "share_of_atoms": 0.333, "formation_energy_eV_per_atom": -0.649, "structure_is_from": "the Materials Project"}], "energy_above_that_mixture_meV_per_atom": -7}, "notes_on_the_results": {"notes": ["The relaxed crystal is itself among the listed phases, one from Alexandria."]}, "run_times": {"relaxation_and_ground_state": ["The learned potential PET-OMat, first guess at the structure, which DFT may not use (4 atoms): 9 s on 4 vCPUs (Intel Xeon).", "r²SCAN single point, 11 runs: from 5 s (4 atoms, 150 k-points, spin-polarised) to 29 s (8 atoms, 300 k-points, spin-polarised, light settings) on 4 vCPUs (AMD EPYC), summing to 2.4 min.", "r²SCAN single point, 2 runs (spin-polarised): 26 s (8 atoms, 2,025 k-points) and 36 s (16 atoms, 256 k-points, light settings) on 16 vCPUs (AMD EPYC).", "r²SCAN relaxation (4 atoms, 640 k-points, spin-polarised, 5 steps): 12 s on 4 vCPUs (AMD EPYC).", "r²SCAN relaxation, 4 runs: from 11 s (4 atoms, 4,050 k-points, 5 steps) to 28 s (8 atoms, 2,025 k-points, spin-polarised, 4 steps) on 16 vCPUs (AMD EPYC), summing to 69 s.", "r²SCAN single point, 3 runs (8 atoms, spin-polarised, light settings): from 69 s (300 k-points) to 87 s (320 k-points) on 4 vCPUs (AMD EPYC), summing to 3.9 min.", "r²SCAN single point with band energies (4 atoms, 4,050 k-points, bands at 322 k-points, spin-polarised): 13 s on 16 vCPUs (AMD EPYC).", "r²SCAN single point with density of states (4 atoms, 2,662 k-points, spin-polarised): 24 s on 4 vCPUs (AMD EPYC).", "r²SCAN+SOC single point with density of states (4 atoms, 2,662 k-points): 19 s on 16 vCPUs (AMD EPYC).", "Together these used 72 vCPU-minutes."]}}